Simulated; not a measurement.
{"molecule": "NiCl2(NMe3)", "what": "The cross section and rate for the ionisation of dichloro(trimethylamine)nickel by electrons, with its polarisability, in the gas", "formula": "C3H9Cl2NNi", "ligands": {"NMe3": "trimethylamine"}, "about": "Each species is calculated as one molecule in vacuum, in its lowest form found. Molecules are chosen to fill series, and some have never been made.", "series": ["The ions of MCl2(NMe3), in the gas", "The ions of NiCl2L (L neutral), in the gas"], "method": {"structure": "The lowest form found of the neutral, a triplet, from starts that the learned potential OrbMol-v2 proposed. It was relaxed in ωB97X-D3(BJ), in PySCF.", "cross_section": "The binary-encounter-Bethe (BEB) model of Kim and Rudd (Phys. Rev. A 50, 3954), a formula with no fitted constant, on the binding and kinetic energies of Hartree–Fock orbitals from PySCF 2.15.1. Those are in def2-TZVP. The level with the largest share (75%) of the orbital that ωB97X-D3(BJ)'s ion lacks is moved to ωB97M-V's vertical ionisation energy, as is any that lies above that, and the others keep Hartree–Fock's energies, which are often too deep. The rates depend strongly on those levels, so they're rougher than the peak. It's the total over all the ions that a collision gives, but leaves out excitation followed by autoionisation. Orbitals of like energies are listed together. Atoms beyond Ne have that basis uncontracted, and SBKJC core potentials, after Huo and Kim (Chem. Phys. Lett. 319, 576). Ionisation from those cores is left out.", "on_G₀W₀'s_levels": "The same sum, on ωB97X-D3(BJ)'s orbitals in that basis, with their binding energies from PySCF's G₀W₀ (density-fitted, by analytic continuation), and with no level moved. Each estimates a band of the photoelectron spectrum, without spin–orbit coupling, though beyond about 20 eV a real band often breaks up into satellites. Levels that DFT puts deeper than 40 eV only keep DFT's energies, and are marked so. A level's make-up is Löwdin's, in the free atoms' orbitals. Each spin has levels of its own, which only roughly stand for the ion's multiplets.", "dipole_and_polarisability": "ωB97M-V without its VV10 term, in PySCF, with all electrons in x2c-TZVPPall and diffuse functions. The polarisability is the electronic part alone, from the dipole in small static fields."}, "checks_against_measurements": ["On 1 measured peak cross section of a transition metal's compound, BEB on Hartree–Fock's levels is off by 0.30 Å² (2.0%), but that is too few to judge. BEB on G₀W₀'s levels is off by 9.7%.", "The rates, and the cross sections away from the peak, aren't checked.", "On 23 measured first photoelectron bands of transition metals' compounds (mostly closed shells), G₀W₀ is off by a mean of 0.25 eV (2.6%) and at most 0.7 eV, which passes the limit of 5% that was set beforehand. Their deeper levels aren't checked.", "On 16 measured polarisabilities (of hydrides, halides, three metallocenes and OsO4), ωB97M-V is off by a mean of 0.31 Å³ (3.6%), which passes the limit of 6% that was set beforehand, as do its trends. It had no case like this one, so this counts as unchecked."], "doubts": ["Some of these results are doubtful; see the notes after them."], "vertical_ionisation_energy_eV": {"ωB97M-V": 9.81, "PBE0-D3(BJ)": 9.45, "r²SCAN-D4": 8.93, "B2GP-PLYP-D3(BJ)": 9.9}, "Hartree–Fock_orbitals_[binding_eV,kinetic_eV,electrons]": [[11.2, 35.2, 1], [11.2, 43.4, 1, "moved to the ionisation energy"], [11.3, 30.0, 2], [11.5, 27.4, 1], [11.7, 23.2, 3], [12.1, 33.7, 1], [12.3, 28.0, 2], [12.4, 41.4, 1], [13.3, 40.8, 1], [13.5, 34.1, 1], [14.9, 35.8, 4], [15.2, 29.6, 2], [16.1, 30.4, 3], [16.1, 40.9, 1], [17.4, 199.1, 1], [17.8, 208.7, 1], [17.9, 150.5, 1], [18.3, 43.3, 2], [18.5, 60.9, 1], [18.7, 103.6, 1], [19.1, 56.1, 1], [19.3, 27.9, 1], [19.9, 227.1, 3], [21.5, 205.8, 1], [21.5, 245.5, 1], [23.3, 38.7, 1], [23.5, 53.6, 1], [27.1, 36.9, 4], [28.0, 16.4, 3], [28.3, 19.7, 1], [35.0, 46.6, 2], [86.8, 125.7, 3], [94.0, 127.6, 3], [133.5, 66.2, 1], [139.4, 66.9, 1], [307.1, 435.9, 6], [425.4, 601.9, 2]], "BEB_cross_section_Å²": {"10 eV": 0.0105, "12 eV": 0.311, "15 eV": 2.12, "20 eV": 5.97, "30 eV": 11.8, "50 eV": 17.1, "70 eV": 18.4, "100 eV": 18.1, "200 eV": 14.8, "500 eV": 8.98, "1000 eV": 5.54}, "its_peak": {"eV": 78, "Å²": 18.4}, "BEB_rate_coefficient_for_Maxwellian_electrons_m³_per_s": {"kT = 2 eV": {"value": 3e-16, "with_the_methods'_highest_and_lowest_ionisation_energies": [3e-16, 3.5e-16]}, "kT = 3 eV": {"value": 2.9e-15, "with_the_methods'_highest_and_lowest_ionisation_energies": [2.9e-15, 3.1e-15]}, "kT = 5 eV": {"value": 2.1e-14, "with_the_methods'_highest_and_lowest_ionisation_energies": [2.1e-14, 2.2e-14]}, "kT = 10 eV": {"value": 1.2e-13, "with_the_methods'_highest_and_lowest_ionisation_energies": [1.2e-13, 1.2e-13]}}, "on_G₀W₀'s_levels": {"G₀W₀_levels_[binding_eV,kinetic_eV,electrons,make-up]": [[10.0, 66.8, 1, "84% Cl 3p"], [10.0, 74.8, 1, "53% Cl 3p, 23% N 2p"], [10.4, 52.0, 1, "90% Cl 3p"], [10.6, 41.5, 2, "92% Cl 3p"], [11.0, 26.3, 1, "94% Cl 3p"], [11.0, 29.2, 2, "94% Cl 3p"], [11.3, 33.3, 1, "69% Cl 3p"], [11.3, 101.0, 1, "36% Cl 3p, 35% Ni 3d"], [11.4, 41.3, 1, "88% Cl 3p"], [11.5, 32.7, 1, "93% Cl 3p"], [11.5, 88.2, 1, "32% N 2p, 25% Ni 3d"], [11.8, 207.8, 1, "86% Ni 3d"], [12.2, 76.5, 1, "36% Cl 3p, 20% Ni 3d"], [12.7, 180.6, 1, "75% Ni 3d"], [13.2, 132.2, 1, "54% Ni 3d, 38% Cl 3p"], [13.2, 180.0, 1, "68% Ni 3d"], [13.7, 191.6, 2, "76% Ni 3d"], [14.0, 80.0, 1, "40% C 2p, 26% H 1s"], [14.1, 36.0, 3, "51% C 2p, 29% H 1s"], [14.4, 31.3, 2, "57% C 2p, 40% H 1s"], [14.7, 185.4, 1, "74% Ni 3d"], [14.7, 205.6, 1, "83% Ni 3d"], [15.0, 75.0, 1, "46% C 2p, 27% H 1s"], [15.2, 32.4, 2, "58% C 2p, 33% H 1s"], [15.2, 45.0, 1, "55% C 2p, 31% H 1s"], [17.2, 34.4, 4, "48% C 2p, 22% H 1s"], [17.7, 28.0, 1, "46% C 2p, 26% N 2p"], [17.8, 36.7, 1, "42% C 2p, 29% N 2p"], [21.1, 40.3, 2, "35% H 1s, 24% C 2s"], [23.7, 16.7, 4, "89% Cl 3s"], [24.0, 37.5, 4, "45% C 2s, 28% H 1s"], [30.1, 47.5, 2, "45% N 2s, 24% C 2s"], [75.1, 125.4, 3, "100% Ni 3p", "DFT's"], [77.9, 126.6, 3, "100% Ni 3p", "DFT's"], [116.1, 66.0, 1, "99% Ni 3s", "DFT's"], [118.8, 66.4, 1, "99% Ni 3s", "DFT's"], [281.1, 435.5, 6, "99% C 1s", "DFT's"], [394.4, 601.5, 2, "100% N 1s", "DFT's"]], "BEB_cross_section_Å²": {"12 eV": 0.641, "15 eV": 2.68, "20 eV": 6.88, "30 eV": 13.3, "50 eV": 18.9, "70 eV": 20.4, "100 eV": 20.3, "200 eV": 16.8, "500 eV": 10.3, "1000 eV": 6.38}, "its_peak": {"eV": 81, "Å²": 20.6}, "BEB_rate_coefficient_for_Maxwellian_electrons_m³_per_s": {"kT = 2 eV": 4.1e-16, "kT = 3 eV": 3.6e-15, "kT = 5 eV": 2.5e-14, "kT = 10 eV": 1.3e-13}, "agreement": "Its first level, at 10.02 eV, is 2% above ωB97M-V's vertical ionisation energy without its spin–orbit shift. Its peak is 11% above that on Hartree–Fock's levels, and its rate at kT = 3 eV is 24% above theirs."}, "in_ωB97M-V": {"dipole_moment_D": 6.02, "mean_polarisability_Å³": 15.2}, "atoms_in_ωB97X-D3(BJ)_Å": "Ni 0.000 0.000 0.000; Cl -0.948 -1.922 0.028; Cl -0.025 1.962 -0.863; C 2.704 0.798 0.759; N 1.981 -0.402 0.294; C 2.166 -1.504 1.258; C 2.470 -0.806 -1.040; H 2.563 1.613 0.039; H 2.301 1.115 1.731; H 3.780 0.575 0.871; H 1.757 -1.210 2.235; H 1.627 -2.392 0.907; H 3.240 -1.735 1.372; H 1.909 -1.687 -1.378; H 2.308 0.018 -1.748; H 3.547 -1.050 -0.999", "notes_on_the_results": {"doubts": ["In ωB97M-V, NiCl2(NMe3)⁺ at the neutral's structure is a mixture of spins (⟨S²⟩ is 1.15, against 0.75 for a pure doublet), and no energy is corrected for that."]}, "run_times": ["ωB97X-D3(BJ) relaxations of a neutral species, with its vibrations, and its single points in four functionals and with spin–orbit coupling, and its ions at that structure, its Hartree–Fock orbitals and its dipole in small fields, in PySCF (16 atoms): 2,592 s on 8 vCPUs (AMD EPYC).", "ωB97X-D3(BJ) single points of a neutral and its cation, with the neutral's Hartree–Fock orbitals and G0W0 levels, in PySCF (16 atoms): 233 s on 8 vCPUs (AMD EPYC)."]}